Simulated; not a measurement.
{"formula": "K3Mo10O30", "space_group": "C2/m", "property": "relaxed structure and ground state", "method": {"name": "r²SCAN+D3", "program": "dft", "in_general": "The crystal is relaxed with density functional theory in a plane-wave PAW code, using r²SCAN+D3, with spin. That is r²SCAN, a meta-GGA functional, with the D3(BJ) correction for dispersion forces. DFT starts from a learned potential's guess (PET-MAD or PET-OMat) where that lies near the starting structure, and from the starting structure too where the guess goes far. A few collinear magnetic orders are tried wherever a moment survives, and the relaxation keeps the starting symmetry unless such an order lowers it. All this is at 0 K, for perfectly ordered crystals, without zero-point energy, spin–orbit coupling or a Hubbard U. D3 adds an attraction between pairs of atoms, whose strength goes by their elements and their numbers of neighbours. It is used with Becke–Johnson damping and without its three-body term. D4 has one, but its pair terms differ too, since they depend on charges and have other fitted numbers. In the binding between layers, chains or molecules, that difference outweighed the triples in about half of 38 crystals that we compared. For some elements the pairs' strength can change abruptly with the number of neighbours, which put steps of up to 75 meV per atom in the energies of their measured crystals as we scaled the cells. Such steps turned up with Cr, Mn, Fe, Co, Ni, Ge, Mo, Tc, Ru, Pd, In, Sn, W, Re, Tl and Pb, though seldom with some of them."}, "notes": ["The dispersion term of r²SCAN+D3 can change abruptly with an atom's number of neighbours. As we scaled measured crystals' cells, this put steps of up to 13 meV per atom in the energies of some with Mo. We didn't check this crystal or its elements' references for such a step. One could make its cell and energy wrong."], "values": {"volume_Å3_per_atom": 13.9, "density_g_per_cm3": 4.33, "formation_energy_eV_per_atom": -2.157, "band_gap_eV": 0.0, "magnetic_order": "none"}, "structure": {"cell": {"a": 18.203, "b": 7.521, "c": 9.879, "beta": 117.92}, "sites": [["K", "2a", 0, 0, 0], ["K", "4i", 0.3146, 0, 0.7817], ["Mo", "4i", 0.2728, 0, 0.3267], ["Mo", "8j", 0.0802, 0.2449, 0.4551], ["Mo", "8j", 0.1375, 0.2507, 0.8472], ["O", "4e", 0.25, 0.25, 0], ["O", "4i", 0.0805, 0, 0.488], ["O", "4i", 0.1412, 0, 0.831], ["O", "4i", 0.1803, 0, 0.1639], ["O", "4i", 0.2489, 0, 0.4745], ["O", "4i", 0.3448, 0, 0.1881], ["O", "4i", 0.4124, 0, 0.5099], ["O", "8j", 0.0374, 0.2533, 0.6472], ["O", "8j", 0.0877, 0.2814, 0.9525], ["O", "8j", 0.1013, 0.2457, 0.306], ["O", "8j", 0.1859, 0.2581, 0.6592]], "relaxed_in": "r²SCAN+D3", "starting_structure": "a measured one from the Crystallography Open Database", "before_relaxation": {"space_group": "C2/m", "cell": {"a": 18.255, "b": 7.564, "c": 9.894, "beta": 117.6}, "sites": [["K", "2a", 0, 0, 0], ["K", "4i", 0.3118, 0, 0.7803], ["Mo", "4i", 0.2741, 0, 0.3264], ["Mo", "8j", 0.0795, 0.2446, 0.4572], ["Mo", "8j", 0.1385, 0.2501, 0.8463], ["O", "4e", 0.25, 0.25, 0], ["O", "4i", 0.0801, 0, 0.4891], ["O", "4i", 0.1412, 0, 0.8305], ["O", "4i", 0.1809, 0, 0.1633], ["O", "4i", 0.2502, 0, 0.474], ["O", "4i", 0.3437, 0, 0.187], ["O", "4i", 0.4109, 0, 0.5067], ["O", "8j", 0.0379, 0.254, 0.6459], ["O", "8j", 0.0884, 0.2821, 0.9508], ["O", "8j", 0.1014, 0.2444, 0.3085], ["O", "8j", 0.1853, 0.2578, 0.661]]}}, "measured": ["Measured at an unlisted temperature: a = 18.255 Å, b = 7.564 Å, c = 9.894 Å and β = 117.60° (Zeitschrift für Kristallographie 149, 127, 1979; COD 8103530). The relaxed volume is 1.3% smaller. In the measured cell, the relaxed fractional coordinates put every atom within 0.05 Å of its measured place."], "notes_on_the_results": {"notes": ["Relaxed K₃Mo₁₀O₃₀: space group C2/m, 43 atoms in the primitive cell, 13.90 Å³ per atom, 4.33 g/cm³", "Neighbours: K1 has 10 O (4 at 2.82, 2 at 2.90 and 4 at 3.28 Å) [2 more O at 3.66 Å]. K2 has 10 O (7 at 2.69 to 2.90 and 3 at 3.41 to 3.46 Å) [5 more O at 3.79 to 3.87 Å]. Mo1 has 6 O (2 at 1.70 to 1.71, 2 at 1.95 and 2 at 2.30 to 2.33 Å, the nearest two 106° apart) [MoO₆ octahedron, uneven bonds, angles 73 to 106°]. Mo2 has 6 O (5 at 1.69 to 2.04 and 1 at 2.37 Å) [MoO₆ octahedron, uneven bonds, angles 73 to 112°]. Mo3 has 6 O (1 at 1.69, 4 at 1.89 to 1.96 and 1 at 2.40 Å) [MoO₆ octahedron, uneven bonds, angles 72 to 104°]. O1 has 2 Mo at 1.89 Å (180° apart) and 2 K at 3.46 Å. O2 has 2 Mo at 1.87 Å (160° apart). O3 has 2 Mo at 1.90 Å (168° apart) and 1 K at 3.41 Å. O4 and O5 have 1 Mo at 1.70 to 1.71 Å and 1 K at 2.69 to 2.90 Å. O6, O7 and O8 have 3 Mo (2 at 1.89 to 1.96 and 1 at 2.30 to 2.37 Å, the nearest two 145 to 162° apart). O9 has 1 Mo at 1.69 Å and 2 K at 2.82 and 2.90 Å. O10 has 1 Mo at 1.69 Å and 2 K at 2.83 and 3.28 Å. O11 has 3 Mo (1 at 1.95, 1 at 2.04 and 1 at 2.40 Å, the nearest two 106° apart) and 1 K at 2.84 Å. The shortest Mo–Mo distance is 3.18 Å and K–Mo 3.84 Å.", "Formation energy: −2.157 eV per atom, from bcc K (space group Im-3m), bcc Mo (space group Im-3m) and O₂ molecules.", "Magnetism: no moments. No lower state came from starting with parallel or opposed spins.", "Band gap (r²SCAN+D3): none, so it is a metal. Its Fermi level lies about 1.2 eV above a gap of about 1.0 eV, with 3 electrons between them for every 43 atoms. The density of states at the Fermi level, averaged over about 0.1 eV, is 0.09 per eV per atom."]}, "run_times": {"this_calculation": ["The learned potential PET-MAD, first guess at the structure, which DFT may not use (43 atoms): 21 s on 4 vCPUs (AMD EPYC).", "r²SCAN+D3 single point, 22 runs: from 16 s (43 atoms, 50 k-points, light settings) to 74 s (43 atoms, 36 k-points, spin-polarised, light settings) on 16 vCPUs, summing to 15 min.", "r²SCAN+D3 relaxation (43 atoms, 72 k-points, 6 steps): 47 s on 16 vCPUs (Intel Xeon).", "r²SCAN+D3 single point with band energies (43 atoms, 100 k-points, bands at 112 k-points): 81 s on 16 vCPUs (Intel Xeon).", "s-dftd3, D3 dispersion energies at several volumes (43 atoms): 1 s on 4 vCPUs (AMD EPYC).", "Together these used 4.5 vCPU-hours."]}}